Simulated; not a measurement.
{"film": "amorphous In–Ga–Zn oxide (In:Ga:Zn = 3:1:2)", "defect": "a proton", "series": "Protons in whole cells of amorphous In–Ga–Zn oxides, from film to film", "method": "Plane-wave PAW DFT in our DFT code, at the one k-point (¼, ¼, ¼) and at the film's own fixed lattice. r²SCAN found the structures, with the middle of a smooth cutoff at 330 eV in the searches and then at 540 eV. HSE06, DD-PBE0 and HISS are single points at those structures, at 510 eV. DD-PBE0 has 1/ε∞ = 0.26 of exact exchange, by the film's calculated ε∞, and HISS is a double range-separated hybrid. An even number of electrons was relaxed without spin, and then tested for a lower magnetic state in r²SCAN, but not in the hybrids. \"HSE06, relaxed\" has each structure converged again in HSE06. The search alone was at the k-point (½, ½, ½). A site is named by the metals about its O in the perfect film. The proton was relaxed from three starts on every O, and from more on the lower ones, with no anneal of the film. The hydride was relaxed in holes throughout the cell, and again about the lowest. A minimum or a hop wasn't kept if its atoms that move over 0.5 Å are 20 or more, and form a chain across the cell, and so join their own images. A glass can relax for good when it's disturbed. So at low or limiting minima the defect was undone and the film relaxed, and any gain of over 0.05 eV was added back there, and at each minimum that is nearer to that film than to the first. That test can miss a gain, so a low site may still owe some of its depth to one. It can also find a gain that a form hadn't taken, which puts that form too high. At −1, H was also searched throughout the cell as a hydroxyl beside two electrons that metals trap, mostly by drawing two metals together as the O between them made way. That search was at (¼, ¼, ¼), and passed over any form whose undoing left the glass itself lower. Each such form has its own correction for images. It had no hops, so how fast it arises is unknown. The table's energies are r²SCAN single points at 540 eV on the search's structures. An O's lowest minimum may also be one that the search for hops came upon, and the low sites were searched hardest. The cell's lowest were relaxed again at 540 eV. A linear fit of ours, of the hybrids' energies to interatomic distances, then picked any further minima of charge +1 that a hybrid might put under the lowest, and up to three of those were converged too. One was passed over if it lay in another relaxed film, or if its own or a neighbour's undoing showed a gain in r²SCAN, or by that fit one of over half its depth in a hybrid. No value is the fit's. A formation energy has the Fermi level at the same method's conduction edge, with the atoms at rest, counts O from ½O₂ and H from ½H₂, and has Kumagai and Oba's correction for a charge's images, as the mean over the cell's converged structures at that charge. The level is the Fermi level at which the lowest forms that were found at the two charges tie, wherever they lie in the cell. It's counted from that edge, so one in the gap is negative. Lengths, charges and harmonic wavenumbers are r²SCAN's. In, Ga and Zn count as bonded to O within 2.65, 2.35 and 2.5 Å, and to H within 2.45, 2.2 and 2.25. A bond to O is broken or made if it passes that by 0.15 Å on both sides.", "film's_making": "The film is modelled by 7 cubic, periodic and stoichiometric cells of 168 atoms, with no surface and no hydrogen of their own. A learned potential cooled each from a melt, at 10 K/ps from 1,900 to 700 K, at no pressure. 1 more of this film's cells was dropped for beginning to crystallise. r²SCAN relaxed the cells to zero pressure, though a cube keeps a shear stress of about 1 GPa, and aged them: it put a vacancy (neutral, and +2) or a proton at each O, or a hydride beside each metal atom, relaxed, undid that and relaxed again, and kept any form that was over 0.04 eV lower with no O–O or metal–metal bond. A wider search can still find lower ones. A sputtered or ALD film isn't made so, and its structure may differ.", "known_errors": "In six cells of different compositions, r²SCAN's search for the proton went on with more starts at every O and about 70% more hops, which lowered the lowest site in one, by 0.06 eV. An anneal by a learned potential, of 32 ps at up to 900 K, then led to a deeper site in two, by 0.12 and 0.18 eV (9 and 15% of the long-range barrier), or in all six, by up to 0.5, if changes that span the cell count. None of those cells was of lowered density. Some of a site's depth in a hybrid may be a gain of the film's that r²SCAN lacks. The remaining tests were of defects at single sites in such films. Forms in five compositions were relaxed again in cells eight times as large, in r²SCAN at the lower cutoff and with no new search. Some bare vacancies then gave their electrons to the band, and fell by 0.4 to 1.5 eV (30% of r²SCAN's gap or more), so the small cell can hold forms that a film wouldn't. They were all three neutral ones whose filled level lay within 0.3 eV of the conduction edge, three of 13 from there to 0.7, and seven of nine at +1 within 0.6, but none of 13 deeper forms. With electrons kept at the defect, 39 levels moved by 0.05 eV (root mean square; 4% of that gap), and 81 formation energies by 0.06, but 20 others, in which more than five atoms move over 0.5 Å, by 0.18 (15%). At the same structures, 16 r²SCAN levels differed in VASP by 0.04 eV, and 40 formation energies by 0.07 (root mean squares; 3 and 5% of the gap). From each method's conduction edge, 29 levels lay on average 0.57 eV higher in r²SCAN than in the RPA with G₀W₀'s edge, and 0.40 higher in HSE06 (19 and 14% of G₀W₀'s gap). DD-PBE0's and HISS's differed from the RPA's by 2 and 5% of it (root mean squares), though their gaps are 17% wider. Those tests were made before the hydroxyl was searched at −1. With about twice the starts its energy stayed within 0.05 eV at 17 of 24 sites, fell at six, by up to 0.3 eV (about 25% of r²SCAN's gap), and rose at one, by 0.4. A site then also starts from the whole cell's other minima, which lowered about one in eight, by a median of 0.3 eV and up to 1.2. Others may be missed by as much. In cells eight times as large, 20 forms with two electrons trapped beside one H were relaxed again too. Five of the nine whose filled level lay over r²SCAN's conduction edge or within 0.3 eV of it gave them to the band, but none of 11 deeper ones. With their electrons kept, their levels moved by 0.05 eV (root mean square; 3% of r²SCAN's gap). With the hydroxyl, 13 r²SCAN levels differed in VASP by 0.02 eV (2% of the gap), and 11 lay on average 0.57 eV over the RPA's, HSE06's 0.36 over, DD-PBE0's 0.04 under and HISS's 0.06 over (19, 12, 1 and 2% of G₀W₀'s gap). The correction for images puts its whole charge at the H, which by a model of two point charges lowers its level by about 0.02 eV.", "lab_check": "We found no measured thermodynamic level or formation energy of this defect in an amorphous film, so those and their trends with composition are unchecked. r²SCAN and HSE06 make H a shallow donor in crystalline ZnO, In₂O₃ and β-Ga₂O₃, as H or muonium is observed to be, while DD-PBE0 and HISS put its (+1/−1) level 0.3 eV under β-Ga₂O₃'s conduction edge. In dense amorphous InGaZnO₄ each method makes the lowest H⁺ stabler than the lowest H⁻ up to the conduction edge, in all eight cells, and in HSE06 no neutral atom was stable at any of 58 sites, as measured carriers and muons imply. A hydroxyl beside two trapped electrons, which was searched after that check, is stabler than the cell's lowest H⁺ at the edge in one of them in DD-PBE0 and HISS, and in none in r²SCAN or HSE06. With no bar set, H⁻'s filled level there (at the 50 or so sites where it stood out from the valence band) was on average 27% shallower in HSE06 than a measured state that grows with H but may be OH's, and 3 to 6% deeper in HISS and DD-PBE0. Five of hydrogen's harmonic wavenumbers in crystalline ZnO and In₂O₃ were 5.3% from measured ones in r²SCAN (root mean square, with the stretches' anharmonicity taken out), which just misses our bar of 5%. HSE06's gap of amorphous InGaZnO₄ is 21% under measured ones, and DD-PBE0's and HISS's are 8 to 9% over.", "cell": {"name": "cell 1", "atoms": "In36 Ga12 Zn24 O96", "side_Å": 12.97, "film's_density_g/cm³": 6.19, "defects_per_cm³": "5e+20"}, "table_in_r²SCAN": {"columns": "the O and its metals; and at its lowest minimum, H's distances to that O and to the next in Å, the furthest move of an atom of the film in Å, and the energy. Energies are in eV, over the table's lowest.", "rows": ["72 In3Zn 0.969 2.63 0.9 0.98", "73 In3 0.982 1.79 0.9 0.31", "74 InGaZn2 0.978 1.91 1.0 0.84", "75 InGaZn 0.969 2.26 1.0 0.41", "76 InZn2 1.005 1.59 0.4 0.43", "77 In3Zn 0.991 1.91 0.5 1.10", "78 InGaZn 0.976 2.46 1.0 0.52", "79 In4 1.012 1.65 0.5 0.81", "80 In2GaZn 0.997 1.63 1.2 1.02", "81 In2Ga 0.974 2.46 0.4 1.42", "82 In3Zn 1.011 1.64 0.7 0.31", "83 In2GaZn 0.987 1.83 0.5 1.22", "84 In3Zn 0.975 2.24 0.5 1.11", "85 InGa2Zn 1.013 1.62 0.5 0.93", "86 In2Ga 0.964 2.17 1.3 1.06", "88 In2Ga 0.997 1.69 0.3 0.76", "89 InGa2 1.052 1.45 0.8 0.98", "90 In4 0.975 2.10 0.8 0.89", "91 In4 1.014 1.61 0.9 0.82", "92 In3Zn 0.982 1.87 0.8 0.75", "93 In2Zn 0.979 2.10 0.4 0.44", "94 In2GaZn 0.971 2.21 0.5 0.87", "95 GaZn3 0.967 2.43 1.1 0.70", "96 InGaZn2 0.975 1.82 1.9 0.31", "97 In2GaZn 0.990 2.00 2.4 0.65", "98 InGaZn 1.036 1.52 0.8 0.94", "99 In3Zn 0.975 1.95 0.6 0.90", "100 In2Zn2 0.976 1.96 0.8 0.86", "101 In2Ga 0.974 2.08 0.5 0.49", "102 In2Zn2 0.981 1.88 1.0 0.66", "103 Ga2Zn 0.983 2.25 1.3 0.86", "104 In3Zn 0.992 1.74 1.5 0.97", "105 In2Zn 1.046 1.45 1.0 0.11", "106 InGa2 0.979 2.13 0.9 1.07", "107 InZn2 0.973 1.90 0.2 1.09", "108 InGaZn2 1.063 1.39 0.5 0.94", "109 InZn3 1.022 1.54 1.0 0.12", "110 In2Zn2 1.014 1.50 0.7 0.60", "111 In2Zn 0.970 2.24 0.9 0.47", "112 In3Zn 1.040 1.49 0.5 1.15", "113 In3 0.983 2.02 0.3 0.36", "114 In3Ga 0.973 2.35 1.5 0.69", "115 In2Ga 1.019 1.62 0.4 0.50", "116 In3Zn 1.026 1.52 1.0 1.40", "117 InGaZn 1.025 1.51 1.3 0.00", "118 InGaZn 1.015 1.69 0.5 0.71", "119 In2Zn 0.984 2.04 2.5 0.49", "120 In2Zn2 0.977 1.87 1.2 0.73", "121 InGaZn 0.994 1.88 0.7 0.75", "122 In2Ga 0.971 2.09 1.0 0.58", "123 In3Ga 1.009 1.62 0.7 0.82", "124 InGaZn2 0.997 1.76 0.8 1.45", "125 Ga2Zn 0.989 1.97 1.2 0.64", "126 In3Zn 0.987 1.99 0.6 1.26", "127 In2Ga 1.033 1.54 0.7 0.38", "128 InGaZn2 0.993 1.80 0.8 1.22", "129 In3Zn 0.982 1.80 0.4 1.36", "130 InZn3 0.974 1.77 1.0 0.68", "131 In3Zn 1.029 1.54 1.1 0.76", "132 In3Zn 0.990 1.76 1.1 0.54", "133 In4 1.017 1.57 0.5 1.32", "134 InZn2 0.973 2.16 1.1 0.47", "135 In3Zn 1.045 1.55 0.5 1.69", "136 In3Zn 0.981 1.90 0.6 0.68", "137 In2Ga 0.971 2.22 0.3 0.97", "138 In3 0.968 2.66 1.8 0.71", "139 In2Zn2 0.980 1.98 0.6 1.41", "140 In2Ga 0.980 1.97 1.1 0.69", "141 In2Zn 0.972 2.24 0.2 0.74", "142 In3 0.983 1.84 0.3 0.85", "143 In2Ga 1.007 1.69 0.3 0.43", "144 In3Ga 1.052 1.44 0.7 1.06", "145 In3Zn 0.977 1.99 0.7 1.07", "146 In3Zn 0.968 2.31 0.5 0.85", "147 Ga2Zn 0.987 1.78 0.5 1.60", "148 In3 1.026 1.59 0.2 0.89", "149 In2Zn 0.996 1.78 0.6 0.61", "150 In3Zn 1.012 1.58 1.0 1.08", "151 InGaZn 0.993 1.83 0.6 0.50", "152 In2GaZn 0.992 1.75 0.3 0.93", "153 In4 0.966 2.37 0.6 1.03", "154 InGaZn2 0.998 1.79 0.8 1.54", "155 InGaZn2 0.998 1.67 1.0 1.46", "156 Ga2Zn2 1.014 1.56 0.6 1.40", "157 In2Zn2 0.979 1.91 1.1 0.70", "158 InGaZn 0.984 1.82 1.1 0.70", "159 In3Zn 0.976 1.88 0.8 0.96", "160 In3Zn 1.010 1.56 0.5 1.17", "161 In2Zn2 0.984 1.98 1.4 0.78", "162 InGa2 0.993 1.87 0.5 0.88", "163 In4 0.996 1.75 0.5 1.42", "164 Zn4 1.002 1.70 0.9 0.84", "165 InZn3 1.077 1.38 1.3 0.08", "166 In2Zn2 0.987 1.94 1.1 1.11", "167 In3Zn 0.992 1.81 0.6 1.11"], "mean_eV": 0.84, "standard_deviation_eV": 0.35, "mean_by_metals_eV": {"InZn3": "0.30 at 3 sites", "In2Zn": "0.48 at 6 sites", "InGaZn": "0.57 at 8 sites", "In3": "0.62 at 5 sites", "InZn2": "0.67 at 3 sites", "In2Ga": "0.73 at 10 sites", "In2Zn2": "0.86 at 8 sites", "In3Ga": "0.86 at 3 sites", "In2GaZn": "0.94 at 5 sites", "InGa2": "0.97 at 3 sites", "In3Zn": "1.01 at 21 sites", "Ga2Zn": "1.03 at 3 sites", "In4": "1.05 at 6 sites", "InGaZn2": "1.11 at 7 sites"}}, "O_on_which_no_minimum_was_kept": {"In2GaZn": 1}, "cell's_gap_eV": {"r²SCAN": 0.98, "HSE06": 2.08, "DD-PBE0": 2.86, "HISS": 2.97, "HSE06, relaxed": 2.13}, "lowest_at_charge_+1": [{"site": "O 117 (InGaZn)", "its_metals_in_the_perfect_film_(and_how_many_O_each_has)": "Ga at 1.85 Å (4 O), Zn at 2.04 Å (4 O), In at 2.19 Å (6 O)", "hydrogen_is": "a hydroxyl", "hydrogen": [{"nearest_O_Å": 1.025, "next_O_Å": 1.51, "between_those_O_Å": 2.54, "nearest_O's_metals": "Ga at 1.88 Å (4 O), In at 2.24 Å (6 O)", "Bader_charge_e": 0.62}], "H's_wavenumbers_cm⁻¹": [2542, 1407, 1006], "film's_change": {"furthest_move": "O by 1.27 Å", "move_over_0.5_Å": "4 O and 1 Zn", "bonds_broken": "2 Zn–O", "bonds_made": "1 In–O, 1 Ga–O and 2 Zn–O"}, "atoms_within_3.5_Å_xyz": "H 0.00 0.00 0.00; O 0.50 -0.15 -0.88; O -0.80 0.13 1.27; Ga 0.35 1.55 -1.67; In 0.58 -2.39 -0.84; Zn -2.25 -1.14 0.84; In 0.62 -0.76 2.54; O -0.90 2.51 -0.68; Ga -1.89 1.85 0.78; O 0.89 -2.46 1.26; O -1.51 -2.71 -0.08; O -3.26 0.47 0.63", "formation_energy_eV": {"r²SCAN": -1.55, "HSE06": -1.35, "DD-PBE0": -1.0, "HISS": -0.94, "HSE06, relaxed": -1.31}}, {"site": "O 165 (InZn3)", "its_metals_in_the_perfect_film_(and_how_many_O_each_has)": "Zn at 1.95 Å (4 O), Zn at 2.00 Å (5 O), In at 2.08 Å (5 O), Zn at 2.39 Å (5 O)", "hydrogen_is": "a hydroxyl", "hydrogen": [{"nearest_O_Å": 1.073, "next_O_Å": 1.39, "between_those_O_Å": 2.46, "nearest_O's_metals": "Zn at 2.02 Å (4 O), In at 2.15 Å (5 O), Ga at 2.28 Å (5 O)", "Bader_charge_e": 0.62}], "H's_wavenumbers_cm⁻¹": [1782, 1388, 1212], "film's_change": {"furthest_move": "O by 1.31 Å", "move_over_0.5_Å": "4 O and 1 Zn", "bonds_broken": "2 Zn–O", "bonds_made": "1 In–O and 2 Zn–O"}, "atoms_within_3.5_Å_xyz": "H 0.00 0.00 0.00; O -0.58 0.05 0.90; O 0.74 -0.17 -1.16; Zn -2.13 -1.17 0.49; Ga 0.51 1.45 -1.98; In 0.82 -0.85 2.25; Ga -1.80 1.91 0.39; In 0.73 -2.29 -1.17; O -0.76 2.48 -1.04; O 1.03 -2.52 0.94; O -1.37 -2.72 -0.42; O -3.07 0.47 0.31; O 0.94 1.04 3.17; O -1.09 2.76 1.86", "formation_energy_eV": {"r²SCAN": -1.47, "HSE06": -1.26, "DD-PBE0": -0.91, "HISS": -0.84, "HSE06, relaxed": -1.23}}, {"site": "O 109 (InZn3)", "its_metals_in_the_perfect_film_(and_how_many_O_each_has)": "Zn at 1.89 Å (4 O), Zn at 1.98 Å (4 O), Zn at 2.02 Å (4 O), In at 2.15 Å (5 O)", "hydrogen_is": "a hydroxyl", "hydrogen": [{"nearest_O_Å": 1.022, "next_O_Å": 1.54, "between_those_O_Å": 2.53, "nearest_O's_metals": "Zn at 1.94 Å (4 O), Zn at 2.09 Å (5 O), In at 2.19 Å (5 O)", "Bader_charge_e": 0.62}], "H's_wavenumbers_cm⁻¹": [2635, 1238, 1100], "film's_change": {"furthest_move": "Zn by 1.00 Å", "move_over_0.5_Å": "3 Zn, 2 In and 6 O", "bonds_broken": "3 In–O, 1 Ga–O and 2 Zn–O", "bonds_made": "5 In–O and 4 Zn–O"}, "atoms_within_3.5_Å_xyz": "H 0.00 0.00 0.00; O -0.67 0.37 0.68; O 0.87 -0.13 -1.26; Zn -2.08 0.28 -0.86; Zn 2.45 -0.05 -0.24; In 0.06 2.42 0.51; Zn -1.20 -0.66 2.23; O -0.77 2.19 -1.40; O 2.10 1.70 0.61; O -1.70 -1.72 -1.36; In 0.30 -1.92 -2.15; O 0.24 -3.07 -0.03; In 0.53 1.38 -2.81; Ga -1.65 -2.88 0.07; Zn 1.41 -2.70 1.56; O 0.27 -1.81 2.95", "formation_energy_eV": {"r²SCAN": -1.43, "HSE06": -1.26, "DD-PBE0": -0.93, "HISS": -0.95, "HSE06, relaxed": -1.24}}], "lowest_H⁻_at_charge_−1,_from_167_starts": [{"hydrogen_is": "H on metal", "hydrogen": [{"nearest_O_Å": 2.659, "its_metals": "Zn at 1.62 Å (3 O), In at 1.93 Å (5 O)", "Bader_charge_e": -0.44}], "H's_wavenumbers_cm⁻¹": [1593, 1057, 616], "film's_change": {"furthest_move": "O by 1.28 Å", "move_over_0.5_Å": "2 O", "bonds_broken": "1 In–O and 1 Zn–O", "bonds_made": "1 In–O and 1 Zn–O"}, "atoms_within_3.5_Å_xyz": "H 0.00 0.00 0.00; Zn -1.61 -0.19 -0.14; In 0.60 0.91 1.59; Zn 1.30 1.65 -1.23; O 2.32 1.24 0.37; O -1.15 0.10 2.53; O -1.66 -2.27 0.01; O -0.38 2.63 -0.90; O -1.96 0.40 -1.98; O 1.26 0.25 -2.59; O 1.54 -1.02 2.25; O 2.52 -1.73 -0.58; Ga 1.88 -1.47 -2.34; O -3.30 0.33 0.59; Zn -1.16 -1.01 -3.08; O -0.45 2.79 1.97", "formation_energy_eV": {"r²SCAN": 1.1, "HSE06": 0.91, "DD-PBE0": 0.55, "HISS": 0.41, "HSE06, relaxed": 0.86}}, {"hydrogen_is": "H on metal", "hydrogen": [{"nearest_O_Å": 2.36, "its_metals": "In at 1.80 Å (4 O), In at 2.12 Å (5 O)", "Bader_charge_e": -0.4}], "H's_wavenumbers_cm⁻¹": [1498, 952, 470], "film's_change": {"furthest_move": "O by 0.45 Å", "bonds_made": "1 Zn–O"}, "atoms_within_3.5_Å_xyz": "H 0.00 0.00 0.00; In -0.11 0.62 -1.68; In 0.85 -1.93 0.22; O -1.61 0.99 1.42; O 1.32 -1.17 -1.70; O -0.75 -1.81 1.65; O -0.48 2.63 -0.97; In -0.56 -0.03 2.87; O 2.45 -1.19 1.30; O -1.45 -0.85 -2.66; O -0.68 -3.09 -0.87; O -3.28 -0.85 -0.16; In -2.27 -2.59 0.39", "formation_energy_eV": {"r²SCAN": 1.24, "HSE06": 1.06, "DD-PBE0": 0.71, "HISS": 0.65, "HSE06, relaxed": 1.03}}], "level_(+1/−1)_with_H⁻_alone_at_−1,_from_the_conduction_edge_eV": {"r²SCAN": 1.33, "HSE06": 1.13, "DD-PBE0": 0.78, "HISS": 0.68, "HSE06, relaxed": 1.09}, "methods_agree_on_its_sign": true, "lowest_hydroxyls_beside_two_trapped_electrons_at_charge_−1,_from_405_starts": [{"hydrogen_is": "a hydroxyl", "hydrogen": [{"nearest_O_Å": 0.992, "next_O_Å": 1.7, "between_those_O_Å": 2.69, "nearest_O's_metals": "In at 2.14 Å (4 O), In at 2.17 Å (5 O)", "Bader_charge_e": 0.61}], "trapped_electrons": {"of_the_highest_filled_level": "In with 3 O has 26% (and gains 0.82 e), In with 4 O has 10% (and gains 0.24 e)", "closest_of_those_metals": "In–In at 3.11 Å, against 3.46 in the perfect film"}, "H's_wavenumbers_cm⁻¹": [3136, 1136, 803], "film's_change": {"furthest_move": "O by 1.76 Å", "move_over_0.5_Å": "1 O and 1 Zn", "bonds_broken": "1 In–O and 1 Zn–O", "bonds_made": "1 Zn–O"}, "atoms_within_3.5_Å_xyz": "H 0.00 0.00 0.00; O 0.89 0.13 0.41; O -1.45 -0.32 -0.82; Ga -1.29 1.32 -1.70; In 2.47 -0.78 -0.71; O 0.38 2.13 -1.66; In 1.05 1.34 2.20; O -0.46 -2.55 1.11; In -0.86 -2.53 -0.93; In -0.72 -1.15 2.71; Zn -2.99 -0.89 0.39; O 1.38 -2.51 -1.38; O 1.32 -0.66 2.92", "formation_energy_eV": {"r²SCAN": 0.86, "HSE06": 0.67, "DD-PBE0": 0.34, "HISS": 0.41, "HSE06, relaxed": 0.6}}, {"hydrogen_is": "a hydroxyl", "hydrogen": [{"nearest_O_Å": 0.969, "next_O_Å": 2.08, "between_those_O_Å": 2.87, "nearest_O's_metals": "Zn at 1.98 Å (4 O), Zn at 2.26 Å (4 O)", "Bader_charge_e": 0.54}], "trapped_electrons": {"of_the_highest_filled_level": "Zn with 3 O has 17% (and gains 0.48 e), Zn with 4 O has 15% (and gains 0.32 e), Zn with 3 O has 12% (and gains 0.31 e)", "closest_of_those_metals": "Zn–Zn at 2.49 Å, against 2.79 in the perfect film"}, "H's_wavenumbers_cm⁻¹": [3651, 880, 631], "film's_change": {"furthest_move": "O by 1.61 Å", "move_over_0.5_Å": "2 O", "bonds_broken": "2 Zn–O", "bonds_made": "1 Zn–O"}, "atoms_within_3.5_Å_xyz": "H 0.00 0.00 0.00; O -0.83 -0.28 0.41; O 1.92 -0.78 -0.26; Ga 1.25 -0.58 -2.02; Zn -2.17 1.17 0.17; O 0.60 1.16 -2.19; In 1.15 -1.93 1.42; O -0.43 -1.43 -2.22; Zn -1.34 -2.27 -0.54; Zn 0.66 2.55 -0.80; In 0.02 1.91 2.07; O 0.95 -0.05 2.65; O 1.73 2.10 0.76; O -0.98 2.76 0.32; Zn -1.76 -0.04 -2.72; O 0.24 -3.37 0.08; O -2.54 1.47 -1.73; In 3.32 0.73 0.45", "formation_energy_eV": {"r²SCAN": 0.93, "HSE06": 0.83, "DD-PBE0": 0.49, "HISS": 0.61, "HSE06, relaxed": 0.79}}], "that_level_with_the_lower_of_H⁻_and_a_hydroxyl_beside_two_trapped_electrons_eV": {"r²SCAN": 1.21, "HSE06": 1.01, "DD-PBE0": 0.67, "HISS": 0.68, "HSE06, relaxed": 0.96}, "methods_agree_on_that_one's_sign": true, "notes": ["The defect was undone at 44 minima of charge +1, and the film gained under 0.05 eV at each."], "run_times": ["rough r²SCAN relaxations of a search, in our DFT code, 76 runs (168 to 169 atoms): 13 to 69 s each on one H200.", "r²SCAN single points at the search's sites, with the search for lower states, in our DFT code, 4 runs (169 atoms): 92 to 124 s each on one H200.", "r²SCAN relaxation and single point, in our DFT code, 10 runs (168 to 169 atoms): 13 to 23 s each on one H200.", "single points in HSE06, DD-PBE0, HISS, with the search for lower states, in our DFT code, 15 runs (168 to 169 atoms): 37 to 74 s each on one H200.", "HSE06 relaxation and single point, in our DFT code, 10 runs (168 to 169 atoms): 22 to 41 s each on one H200.", "single points in r²SCAN, HSE06, DD-PBE0, HISS, with the search for lower states, in our DFT code (168 atoms): 118 s on one H200.", "single points in HSE06, with the search for lower states, in our DFT code (168 atoms): 37 s on one H200.", "the whole cell's rough r²SCAN force constants, by finite differences, in our DFT code, 12 runs (169 atoms): 127 to 172 s each on one H200.", "r²SCAN saddle search and single point, in our DFT code, 5 runs (169 atoms): 17 to 22 s each on one H200.", "HSE06 saddle search and single point, in our DFT code, 4 runs (169 atoms): 32 to 53 s each on one H200.", "the molecule H₂ in each method, in our DFT code (2 atoms): 46 s on one H200.", "r²SCAN force constants by finite differences, in our DFT code, 9 runs (169 atoms): 12 to 19 s each on one H200.", "rough r²SCAN relaxations of a search, in our DFT code, 107 runs (168 to 169 atoms): 143 to 2,974 s each on 4 vCPUs (AMD EPYC, Intel Xeon).", "r²SCAN relaxation and single point, in our DFT code, 2 runs (169 atoms): 299 to 378 s each on 8 vCPUs (Intel Xeon).", "single points in HSE06, DD-PBE0, HISS, with the search for lower states, in our DFT code, 2 runs (169 atoms): 42 to 74 s each on one H100.", "HSE06 relaxation and single point, in our DFT code, 2 runs (169 atoms): 24 to 40 s each on one H100.", "r²SCAN force constants by finite differences, in our DFT code, 2 runs (169 atoms): 386 to 1,037 s each on 8 vCPUs (AMD EPYC, Intel Xeon)."]}